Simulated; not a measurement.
{"formula": "MnTiTeO6", "space_group": "P-31c", "property": "refractive index and optical absorption", "method": {"name": "r²SCAN+U by independent particles, moved to HSE06's gap, without excitons, local fields, phonons or spin–orbit coupling", "program": "dft", "known_error": "We have no test on magnets, and in our tests on 54 other crystals with direct gaps over 1.2 eV, it missed the refractive index measured below the gap by 3% on average."}, "notes": ["In a magnet one shift for all transitions is crude, and those within an ion's own shell, which colour many such crystals, are missing. If p, d or f levels of Te form a band edge, spin–orbit coupling mixes them, which can brighten a weak or forbidden transition, though not one that parity forbids, and can shrink the spread between polarisations.", "The onsets share the error of HSE06's gap. In our tests on 44 magnetic insulators of 3d metals, HSE06 missed the measured gap, mostly an edge of absorption, by 0.7 eV on average, and was usually too wide.", "The remaining notes are on the crystal's structure and ground state.", "In our tests on oxides of divalent Mn or Ni, the gap in r²SCAN with a U was mostly too narrow, by up to 1.8 eV.", "r²SCAN+U can choose the wrong magnetic order, or give one to a crystal that really has none."], "structure": {"cell": {"a": 5.12, "c": 9.267}, "sites": [["Mn", "2b", 0, 0, 0], ["Ti", "2c", "1/3", "2/3", 0.25], ["Te", "2d", "2/3", "1/3", 0.25], ["O", "12i", 0.0064, 0.3643, 0.6366]], "relaxed_in": "r²SCAN+U (U = 1.7 eV on Mn and 1.4 eV on Ti)", "starting_structure": "a calculated one from the Alexandria database"}, "values": {"refractive_index_at_long_wavelengths": 2.08, "electronic_permittivity": 4.33, "refractive_index_at_589_nm": 2.15, "refractive_index_at_589_nm_by_polarisation": {"across c": 2.2, "along c": 2.04}, "birefringence_at_long_wavelengths": 0.148, "birefringence_at_589_nm": 0.166, "abbe_number": 19, "onset_of_direct_absorption_at_1_per_μm_eV": 3.33, "onset_above_band_gap_eV": 0.25, "onset_of_direct_absorption_at_10_per_μm_eV": 3.54, "direct_absorption_at_589_nm_per_μm": 0, "efficiency_of_an_ideal_solar_cell_0.5_μm_thick_by_direct_absorption_percent": 1.7}, "ground_state": {"method": "r²SCAN+U", "program": "dft", "energy_above_hull_meV_per_atom": 30, "magnetic_order": "antiferromagnetic"}, "notes_on_the_results": {"notes": ["Every transition is moved up by 0.95 eV, which makes the least direct gap 3.31 eV, as in HSE06. The band gap in HSE06 is 3.08 eV, and without phonons nothing is absorbed between the two.", "The transition across r²SCAN+U's least direct gap, at Γ, is weak: its Kane energy 2|p|²/m is 0.19 eV, as a mean over polarisations (0.29 across c and 0.00 along c). That is summed over the 2 transitions within about 0.03 eV of the lowest. The first transition at that point whose mean Kane energy is 1 eV or more lies 1.66 eV higher.", "Some polarisation reaches 1 per μm at 3.31 eV, and at 3.53 eV all of them do, a spread of 0.22 eV. By axis, it is first reached at 3.31 eV across c and 3.53 eV along c.", "Up to 10 eV, the mean ε₂, smoothed, has 6 peaks, of which the lowest in energy and the most prominent are 1.2 at 3.6 eV, 4.5 at 5.7 eV, 4.9 at 8.7 eV and 4.7 at 9.8 eV.", "Sunlight (AM1.5G) offers 1.4 mA/cm² above the band gap of 3.08 eV, of which a film 500 nm thick on a mirror, with no reflection at its front, absorbs 0.7 by direct transitions. With only the radiative loss of a perfect absorber with that gap, a film's efficiency would be 1.7%."]}, "run_times": {"this_property": ["HSE06 single point with band energies (18 atoms, 48 k-points, bands at 4 k-points, spin-polarised): 65 s on 16 vCPUs (AMD EPYC).", "r²SCAN+U single point with independent-particle optics, 2 runs (18 atoms, 256 k-points, spin-polarised): 34 s (1 k-point for the optics, 45 empty bands) and 10 min (69 empty bands) on 16 vCPUs (AMD EPYC).", "Together these used 3.2 vCPU-hours."]}}